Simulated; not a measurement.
{"material": "amorphous Ge₂Nb₂O₉ on monolayer WSe₂", "family": "amorphous insulators on monolayer channels", "design": {"channel": "WSe2", "host": "Ge", "guest": "Nb", "share": 0.5, "nitrogen": 0}, "what": "one periodic stack of amorphous Ge₂Nb₂O₉ and monolayer WSe₂, with two interfaces", "formula": "Nb20W12Ge20H8O94Se24", "method": "A stack is periodic, with one perfect trigonal prismatic sheet of 12 formula units between the two faces of a film of the insulator. The film was melted and quenched alone by the learned potential PET-MAD, with every mass set to 25 u, and four hydrogens on each face, which extra anions balance (two H₂O in an oxide). Restraints kept it within 21 Å, the anions apart, and each hydrogen on an anion near its face. That potential, with D3's dispersion, laid the sheet on the film and set the stack's height. Then r²SCAN+rVV10 relaxed its atoms for up to about eight steps at Γ, and r²SCAN at one other k-point lined up the sheet and the film's middle by the potentials at their atoms. The insulator's edges are medians over 6 cells of the glass alone, which PET-MAD quenched and r²SCAN relaxed. They are from PBE0 with 1/ε∞ of exact exchange, in one snapshot of PET-MAD's zero-point and 300 K vibrations. The sheet is cut from the 2H crystal, as r²SCAN+rVV10 relaxes that. Its edges are the free sheet's in HSE06, each moved as spin–orbit coupling moves r²SCAN's. The code is our DFT code, but for the crystal, the spin–orbit shifts and the glass's ε∞, which are VASP's.", "check_against_measurements": {"summary": "This method failed its check, against 20 barriers for holes by photoemission on MoS₂ and WS₂ of one or more layers. A change of insulator was 1.31 eV off (root mean square), where 0.5 was allowed and predicting no change gives 1.28. The values were 1.0 eV off, and the worst, one each of TiO₂ and ZnO, 2.5 eV. Three changes of channel on silica were 0.95 eV off, against 0.57. Six conduction edges by internal photoemission were from 0.4 eV too low to 1.4 eV too high. These figures are from before hydrogen was tethered to the anions in the melt. The channel's gap, which the barrier for electrons subtracts, is unchecked, as are the density, the permittivity and the bonds.", "properties": {}}, "caveats": ["The barriers rest on the dipoles of the film's faces, which the potential and the assumed amount of hydrogen set, and the standard errors leave that out. The potential feels no long-range field, and nothing keeps a film unpolarised. So a stack's barriers are for the film's middle, between faces whose own can differ by 2 eV. An insulator that is grown on a sheet may meet it quite differently, and its screening of the sheet's gap isn't included.", "A stack has a gap if r²SCAN gives it over 0.3 eV at its one k-point. The others are averaged in, and the mean is unsound if they are the majority.", "By our own rule, a cell is partly crystallised if its cations' strongest Bragg peak is over half a perfect crystal's. Glassy ones have 0.15 to 0.4 of it, and some lie between.", "The hybrid's gaps of these glasses can miss those of real films by about 2 eV either way. Silica's is 9.9 eV against a measured 8.9 (Afanas'ev and Stesmans, 2000).", "The quick quench leaves defects in some films, such as molecules of water, or silicon with under four anions."], "this_stack": {"electron_barrier_ev": -0.396, "hole_barrier_ev": 4.863, "r2scan_gap_at_one_k_point_ev": 0.894}, "mean_of_all_stacks": {"electron_barrier_ev": -0.117, "hole_barrier_ev": 4.583, "percent_with_a_gap": 100.0}, "partly_crystallised": false, "strongest_bragg_peak_of_the_cations": 0.177, "closest_pair_across_without_hydrogen": {"atoms": "Se–O", "angstrom": 3.04}, "hydrogens_on_no_anion": 0, "oxygens_with_two_or_more_hydrogens": 0, "quench_ps": 15.3, "structure_from_learned_potential": {"lattice_angstrom": [[11.424, 0.0, 0.0], [-5.712, 9.894, 0.0], [0.0, 0.0, 27.593]], "sites_fractional": [["W", 0.1842, 0.694, 0.0658], ["Se", 0.851, 0.3602, 0.0051], ["Se", 0.8506, 0.361, 0.1261], ["W", 0.3513, 0.0278, 0.0657], ["Se", 0.0177, 0.6941, 0.0054], ["Se", 0.0164, 0.6937, 0.1253], ["W", 0.1832, 0.1939, 0.066], ["Se", 0.8501, 0.8611, 0.0053], ["Se", 0.8514, 0.8619, 0.1259], ["W", 0.3502, 0.5283, 0.0664], ["Se", 0.0176, 0.1943, 0.0054], ["Se", 0.0171, 0.1947, 0.1264], ["W", 0.5189, 0.8632, 0.0665], ["Se", 0.1842, 0.5274, 0.0056], ["Se", 0.1832, 0.5278, 0.1264], ["W", 0.5163, 0.3598, 0.0657], ["Se", 0.1844, 0.0279, 0.0054], ["Se", 0.1837, 0.0269, 0.1259], ["W", 0.6842, 0.6959, 0.0661], ["Se", 0.3499, 0.3612, 0.006], ["Se", 0.3502, 0.3607, 0.1262], ["W", 0.851, 0.0283, 0.0658], ["Se", 0.5171, 0.697, 0.0072], ["Se", 0.5178, 0.6952, 0.1267], ["W", 0.6845, 0.1944, 0.0658], ["Se", 0.3514, 0.861, 0.0058], ["Se", 0.3516, 0.8613, 0.1255], ["W", 0.8505, 0.5265, 0.0654], ["Se", 0.5175, 0.1941, 0.0054], ["Se", 0.5174, 0.1942, 0.126], ["W", 0.017, 0.8613, 0.0654], ["Se", 0.6832, 0.5281, 0.0057], ["Se", 0.6836, 0.5266, 0.1253], ["W", 0.0171, 0.3607, 0.0658], ["Se", 0.6846, 0.0281, 0.0054], ["Se", 0.6856, 0.0295, 0.1266], ["O", 0.1218, 0.1265, 0.4045], ["O", 0.2522, 0.0113, 0.2828], ["O", 0.2174, 0.7392, 0.3119], ["O", 0.2072, 0.8068, 0.2192], ["Nb", 0.1856, 0.063, 0.7344], ["Nb", 0.194, 0.0774, 0.3362], ["Nb", 0.4086, 0.8653, 0.8315], ["O", 0.831, 0.279, 0.6759], ["O", 0.5494, 0.0811, 0.5356], ["Ge", 0.6867, 0.5857, 0.4176], ["O", 0.3048, 0.6042, 0.6268], ["Ge", 0.4025, 0.2896, 0.5873], ["O", 0.1935, 0.0852, 0.8044], ["O", 0.7935, 0.8223, 0.6065], ["Ge", 0.2257, 0.43, 0.6027], ["O", 0.3684, 0.1889, 0.4519], ["Nb", 0.7345, 0.5975, 0.7185], ["Ge", 0.4196, 0.5863, 0.8656], ["O", 0.6683, 0.568, 0.4803], ["O", 0.5134, 0.5836, 0.9153], ["Ge", 0.7414, 0.6796, 0.285], ["O", 0.7206, 0.7046, 0.2238], ["O", 0.5338, 0.2098, 0.3245], ["Nb", 0.4884, 0.6198, 0.6542], ["O", 0.083, 0.6341, 0.7182], ["O", 0.3268, 0.8899, 0.8871], ["Nb", 0.5599, 0.929, 0.4949], ["O", 0.2388, 0.5097, 0.3539], ["Nb", 0.7735, 0.977, 0.6028], ["Ge", 0.2198, 0.1919, 0.458], ["O", 0.2636, 0.2699, 0.3251], ["Ge", 0.2684, 0.8836, 0.4257], ["O", 0.0315, 0.0048, 0.8926], ["O", 0.9437, 0.3193, 0.5346], ["O", 0.2704, 0.7863, 0.7894], ["O", 0.7655, 0.3702, 0.5739], ["O", 0.7619, 0.1475, 0.5876], ["O", 0.7411, 0.3066, 0.7755], ["Nb", 0.0841, 0.4179, 0.8319], ["Ge", 0.2909, 0.8846, 0.2731], ["O", 0.7497, 0.4544, 0.6896], ["O", 0.3807, 0.4387, 0.6217], ["Ge", 0.4464, 0.108, 0.6607], ["O", 0.7227, 0.1021, 0.476], ["O", 0.7971, 0.009, 0.6698], ["O", 0.0103, 0.3345, 0.8929], ["O", 0.2832, 0.0446, 0.682], ["O", 0.2154, 0.4618, 0.5432], ["O", 0.1074, 0.5337, 0.4631], ["O", 0.5435, 0.7991, 0.6323], ["Nb", 0.0966, 0.3832, 0.4878], ["O", 0.6205, 0.2913, 0.4932], ["O", 0.3234, 0.2665, 0.7367], ["Ge", 0.4502, 0.143, 0.4979], ["O", 0.4063, 0.9823, 0.4657], ["O", 0.619, 0.5067, 0.2968], ["O", 0.8497, 0.6453, 0.5604], ["O", 0.0655, 0.3351, 0.6279], ["O", 0.1119, 0.8762, 0.7455], ["O", 0.9815, 0.2447, 0.4436], ["O", 0.9484, 0.0754, 0.5778], ["O", 0.4591, 0.9838, 0.628], ["O", 0.7373, 0.014, 0.7683], ["O", 0.2123, 0.4176, 0.7823], ["O", 0.3558, 0.1461, 0.548], ["O", 0.7276, 0.8073, 0.314], ["O", 0.9001, 0.6883, 0.2927], ["Ge", 0.6282, 0.3854, 0.3342], ["O", 0.299, 0.755, 0.4081], ["O", 0.7511, 0.1648, 0.8718], ["O", 0.22, 0.2298, 0.5903], ["O", 0.1159, 0.789, 0.4593], ["O", 0.5962, 0.422, 0.3927], ["O", 0.1695, 0.3903, 0.2581], ["O", 0.7497, 0.7804, 0.7215], ["O", 0.7183, 0.1866, 0.259], ["O", 0.5828, 0.4978, 0.7513], ["O", 0.475, 0.7585, 0.3388], ["Ge", 0.5961, 0.0994, 0.3036], ["O", 0.0108, 0.5012, 0.2654], ["Nb", 0.9906, 0.6104, 0.4396], ["O", 0.5372, 0.0298, 0.8091], ["O", 0.033, 0.5717, 0.3776], ["O", 0.2445, 0.9734, 0.381], ["Ge", 0.175, 0.359, 0.3193], ["O", 0.4861, 0.7539, 0.8451], ["Ge", 0.9172, 0.78, 0.6006], ["Ge", 0.0472, 0.9571, 0.8337], ["O", 0.0107, 0.2504, 0.3432], ["Nb", 0.6538, 0.8579, 0.3676], ["O", 0.0356, 0.0654, 0.7112], ["Nb", 0.8434, 0.9617, 0.7346], ["Nb", 0.3758, 0.433, 0.7626], ["O", 0.4194, 0.5796, 0.7164], ["O", 0.2489, 0.5264, 0.8716], ["O", 0.9902, 0.5248, 0.622], ["Nb", 0.965, 0.5708, 0.3127], ["Nb", 0.3753, 0.8025, 0.6063], ["O", 0.4445, 0.4794, 0.8265], ["Ge", 0.9738, 0.1452, 0.3938], ["O", 0.6477, 0.0249, 0.3472], ["Nb", 0.0598, 0.7077, 0.7801], ["O", 0.9173, 0.9398, 0.7954], ["O", 0.2043, 0.7755, 0.6258], ["O", 0.6327, 0.5949, 0.6557], ["O", 0.7954, 0.4194, 0.3274], ["O", 0.0727, 0.9195, 0.5839], ["O", 0.4865, 0.2619, 0.6348], ["O", 0.6384, 0.6971, 0.3988], ["Nb", 0.7454, 0.1599, 0.8086], ["Ge", 0.3059, 0.6844, 0.3526], ["O", 0.0595, 0.8102, 0.8382], ["Ge", 0.7168, 0.3003, 0.713], ["Ge", 0.0608, 0.6667, 0.6593], ["O", 0.8595, 0.4893, 0.4841], ["Nb", 0.7151, 0.4871, 0.5298], ["O", 0.5596, 0.1544, 0.7086], ["Nb", 0.903, 0.3379, 0.6142], ["O", 0.103, 0.0775, 0.5001], ["O", 0.8603, 0.6458, 0.4086], ["O", 0.6593, 0.9022, 0.5431], ["O", 0.3919, 0.8065, 0.5414], ["O", 0.9427, 0.7258, 0.6579], ["O", 0.0257, 0.9989, 0.3227], ["O", 0.2423, 0.3519, 0.4662], ["O", 0.8306, 0.9891, 0.3939], ["Nb", 0.74, 0.2263, 0.5231], ["Ge", 0.0981, 0.0749, 0.5627], ["O", 0.5662, 0.8568, 0.4379], ["O", 0.945, 0.2598, 0.8017], ["O", 0.0389, 0.549, 0.817], ["O", 0.5424, 0.4239, 0.5578], ["O", 0.8741, 0.643, 0.7652], ["O", 0.4657, 0.9645, 0.2705], ["H", 0.7112, 0.6293, 0.2049], ["H", 0.8006, 0.2589, 0.2726], ["H", 0.1809, 0.8659, 0.2038], ["H", 0.1142, 0.4335, 0.2543], ["H", 0.9136, 0.265, 0.8921], ["H", 0.2314, 0.8613, 0.8875], ["H", 0.5479, 0.5248, 0.9068], ["H", 0.0264, 0.0867, 0.8919]]}, "structure_after_r2scan": {"lattice_angstrom": [[11.424, 0.0, 0.0], [-5.712, 9.894, 0.0], [0.0, 0.0, 27.593]], "sites_fractional": [["W", 0.1813, 0.7464, 0.0644], ["Se", 0.8474, 0.412, 0.0036], ["Se", 0.8482, 0.413, 0.125], ["W", 0.3478, 0.0801, 0.0642], ["Se", 0.0152, 0.7466, 0.0035], ["Se", 0.0139, 0.7465, 0.1245], ["W", 0.1805, 0.246, 0.0644], ["Se", 0.8473, 0.9136, 0.0034], ["Se", 0.8476, 0.9131, 0.1248], ["W", 0.3477, 0.5802, 0.0643], ["Se", 0.0141, 0.2457, 0.0036], ["Se", 0.0142, 0.2465, 0.125], ["W", 0.5151, 0.9139, 0.0649], ["Se", 0.181, 0.58, 0.0036], ["Se", 0.1809, 0.5793, 0.1249], ["W", 0.5124, 0.4109, 0.0639], ["Se", 0.1812, 0.0798, 0.0037], ["Se", 0.1804, 0.0794, 0.1248], ["W", 0.6807, 0.7475, 0.0641], ["Se", 0.346, 0.4123, 0.0037], ["Se", 0.3473, 0.4129, 0.1247], ["W", 0.8477, 0.0797, 0.0644], ["Se", 0.514, 0.7488, 0.0042], ["Se", 0.5143, 0.7464, 0.1253], ["W", 0.6811, 0.2464, 0.0644], ["Se", 0.3483, 0.9133, 0.0042], ["Se", 0.3486, 0.9143, 0.1247], ["W", 0.8489, 0.5789, 0.064], ["Se", 0.5143, 0.2454, 0.0034], ["Se", 0.5141, 0.2461, 0.1249], ["W", 0.0138, 0.9131, 0.0639], ["Se", 0.6814, 0.5794, 0.0042], ["Se", 0.68, 0.5778, 0.1231], ["W", 0.0143, 0.4128, 0.0641], ["Se", 0.681, 0.0797, 0.0039], ["Se", 0.6818, 0.0805, 0.1254], ["O", 0.1182, 0.1065, 0.4084], ["O", 0.2474, 0.9891, 0.2859], ["O", 0.2158, 0.7228, 0.316], ["O", 0.204, 0.7753, 0.2224], ["Nb", 0.1833, 0.0545, 0.7326], ["Nb", 0.1937, 0.0598, 0.3387], ["Nb", 0.4, 0.8456, 0.8258], ["O", 0.8341, 0.2641, 0.6746], ["O", 0.5578, 0.076, 0.5343], ["Ge", 0.6799, 0.5655, 0.4181], ["O", 0.3099, 0.5925, 0.6246], ["Ge", 0.4015, 0.2721, 0.5926], ["O", 0.1981, 0.0727, 0.8018], ["O", 0.7883, 0.8047, 0.6014], ["Ge", 0.2302, 0.4165, 0.6049], ["O", 0.3654, 0.1729, 0.454], ["Nb", 0.7328, 0.5829, 0.7197], ["Ge", 0.4106, 0.5573, 0.8659], ["O", 0.6563, 0.539, 0.4805], ["O", 0.5308, 0.6143, 0.9115], ["Ge", 0.7502, 0.6651, 0.2847], ["O", 0.7351, 0.7061, 0.2256], ["O", 0.5402, 0.1945, 0.3238], ["Nb", 0.4938, 0.6091, 0.6545], ["O", 0.0813, 0.6247, 0.7126], ["O", 0.301, 0.8556, 0.8779], ["Nb", 0.562, 0.9202, 0.4951], ["O", 0.2405, 0.4957, 0.3566], ["Nb", 0.7709, 0.9636, 0.6029], ["Ge", 0.2283, 0.195, 0.4572], ["O", 0.2689, 0.2544, 0.331], ["Ge", 0.262, 0.8621, 0.4286], ["O", 0.0405, 0.9847, 0.8919], ["O", 0.952, 0.3104, 0.5359], ["O", 0.2811, 0.8027, 0.777], ["O", 0.7579, 0.3473, 0.5743], ["O", 0.7672, 0.1336, 0.585], ["O", 0.7579, 0.2969, 0.7758], ["Nb", 0.082, 0.4143, 0.839], ["Ge", 0.2885, 0.8647, 0.2741], ["O", 0.7555, 0.4422, 0.6908], ["O", 0.3832, 0.4237, 0.6253], ["Ge", 0.4536, 0.094, 0.6638], ["O", 0.7295, 0.0931, 0.4762], ["O", 0.7885, 0.9863, 0.6698], ["O", 0.9789, 0.394, 0.8943], ["O", 0.2906, 0.0329, 0.6845], ["O", 0.2288, 0.4204, 0.5433], ["O", 0.1103, 0.5203, 0.4701], ["O", 0.5462, 0.7869, 0.6304], ["Nb", 0.1066, 0.3672, 0.4878], ["O", 0.614, 0.2783, 0.4917], ["O", 0.3135, 0.2598, 0.7344], ["Ge", 0.4484, 0.128, 0.5004], ["O", 0.3994, 0.9655, 0.4683], ["O", 0.6271, 0.4916, 0.2952], ["O", 0.8513, 0.6285, 0.5552], ["O", 0.0697, 0.3264, 0.6291], ["O", 0.0969, 0.8652, 0.7405], ["O", 0.9827, 0.2358, 0.4436], ["O", 0.9523, 0.0624, 0.5841], ["O", 0.4631, 0.971, 0.6294], ["O", 0.7547, 0.0157, 0.7689], ["O", 0.2163, 0.4211, 0.7827], ["O", 0.3526, 0.133, 0.55], ["O", 0.7313, 0.7859, 0.3176], ["O", 0.9075, 0.6714, 0.2943], ["Ge", 0.6335, 0.3704, 0.3334], ["O", 0.3024, 0.7404, 0.4111], ["O", 0.7463, 0.1738, 0.8756], ["O", 0.2208, 0.2011, 0.603], ["O", 0.1089, 0.7642, 0.4617], ["O", 0.591, 0.4059, 0.3906], ["O", 0.1838, 0.3743, 0.2609], ["O", 0.751, 0.7654, 0.7233], ["O", 0.7171, 0.1693, 0.2561], ["O", 0.5826, 0.4828, 0.752], ["O", 0.477, 0.7436, 0.3409], ["Ge", 0.5992, 0.0822, 0.3018], ["O", 0.0139, 0.4783, 0.2697], ["Nb", 0.9847, 0.5838, 0.4432], ["O", 0.5505, 0.01, 0.8132], ["O", 0.0343, 0.5542, 0.383], ["O", 0.2373, 0.953, 0.3846], ["Ge", 0.1819, 0.3448, 0.3225], ["O", 0.4438, 0.707, 0.8355], ["Ge", 0.9149, 0.7674, 0.5939], ["Ge", 0.0534, 0.9444, 0.8322], ["O", 0.0153, 0.2371, 0.3445], ["Nb", 0.6574, 0.8441, 0.3679], ["O", 0.0326, 0.0595, 0.7098], ["Nb", 0.8466, 0.9499, 0.735], ["Nb", 0.3695, 0.4243, 0.763], ["O", 0.4269, 0.5772, 0.7167], ["O", 0.239, 0.4694, 0.8798], ["O", 0.9868, 0.5092, 0.6175], ["Nb", 0.9728, 0.5553, 0.3152], ["Nb", 0.3789, 0.791, 0.6055], ["O", 0.438, 0.4513, 0.8272], ["Ge", 0.9754, 0.1313, 0.3949], ["O", 0.6567, 0.0109, 0.3448], ["Nb", 0.065, 0.7014, 0.7748], ["O", 0.9216, 0.9269, 0.795], ["O", 0.2053, 0.7607, 0.6216], ["O", 0.6369, 0.5828, 0.6557], ["O", 0.8021, 0.4077, 0.3321], ["O", 0.0684, 0.9027, 0.5721], ["O", 0.4949, 0.247, 0.6369], ["O", 0.6397, 0.6858, 0.4035], ["Nb", 0.7499, 0.152, 0.8134], ["Ge", 0.3084, 0.6703, 0.3552], ["O", 0.0754, 0.8029, 0.8344], ["Ge", 0.7265, 0.2888, 0.7136], ["Ge", 0.0575, 0.6533, 0.6536], ["O", 0.8481, 0.4435, 0.486], ["Nb", 0.7059, 0.4649, 0.5308], ["O", 0.5682, 0.1423, 0.7113], ["Nb", 0.9036, 0.3204, 0.6121], ["O", 0.1138, 0.1287, 0.5065], ["O", 0.8542, 0.6205, 0.4142], ["O", 0.6603, 0.8897, 0.5417], ["O", 0.394, 0.7953, 0.5407], ["O", 0.9449, 0.7176, 0.6512], ["O", 0.0261, 0.9893, 0.3251], ["O", 0.2532, 0.3578, 0.4545], ["O", 0.8324, 0.976, 0.396], ["Nb", 0.7532, 0.2288, 0.5177], ["Ge", 0.1027, 0.0698, 0.5654], ["O", 0.5705, 0.8528, 0.4373], ["O", 0.9548, 0.2446, 0.8148], ["O", 0.0722, 0.5591, 0.8115], ["O", 0.5392, 0.4066, 0.5613], ["O", 0.8758, 0.6278, 0.7657], ["O", 0.4631, 0.9446, 0.2722], ["H", 0.7109, 0.6323, 0.2028], ["H", 0.8072, 0.2286, 0.2685], ["H", 0.1669, 0.8215, 0.2043], ["H", 0.1268, 0.414, 0.2544], ["H", 0.8865, 0.3164, 0.8986], ["H", 0.2052, 0.8296, 0.8719], ["H", 0.5489, 0.5447, 0.9228], ["H", 0.9948, 0.0362, 0.8949]]}, "definitions": "The barrier for holes is the channel's valence edge less the insulator's, and that for electrons is the insulator's conduction edge less the channel's. By our own rule, the glass's valence edge passes over one filled level for every 20 anions, which in oxides usually puts it 0.2 to 0.7 eV under the highest, and with nitrogen can put it further. Its conduction edge passes over up to as many empty levels that are spread over fewer than ten atoms.", "run_times": ["r²SCAN and HSE06 on the channel in our DFT code, 2 runs (3 to 12 atoms): 24 to 45 s each on 16 vCPUs (AMD EPYC, Intel Xeon).", "melt, quench and vibrations of the glass with PET-MAD, 6 runs (104 atoms): 2,745 to 3,048 s each on 4 vCPUs (AMD EPYC).", "r²SCAN relaxation of the glass in our DFT code, 6 runs (104 atoms): 294 to 513 s each on 16 vCPUs (AMD EPYC, Intel Xeon).", "levels of the glass in our DFT code, once with HSE06 and twice with dielectric-dependent PBE0, 6 runs (104 atoms): 344 to 801 s each on 16 vCPUs (AMD EPYC).", "melt and quench of the film with PET-MAD, 16 runs (142 atoms): 1,594 to 2,829 s each on 4 vCPUs (AMD EPYC).", "relaxation of the sheet on the film with PET-MAD and D3, 16 runs (178 atoms): 374 to 733 s each on 4 vCPUs (AMD EPYC).", "r²SCAN+rVV10 relaxation of the stack in our DFT code, 16 runs (178 atoms): 95 to 278 s each on 16 vCPUs (AMD EPYC, Intel Xeon)."]}